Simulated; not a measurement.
{"formula": "Ba2Co(SeO3)2Cl2", "space_group": "Pnnm", "property": "electric field gradients and quadrupole couplings", "method": {"name": "r²SCAN+U (U = 2.3 eV on Co)", "program": "dft", "known_error": "In our tests on 74 crystals, none a known magnet or with a U, 83 quadrupole couplings lay typically 10% from the measured ones, but small ones can be far off, and in four salts with nearly degenerate d orbitals Fe's Mössbauer splittings were mostly 1.6 to 3 times too large."}, "notes": ["The gradients are for atoms at rest. Vzz is the tensor's principal value of largest size. A coupling is the size of eQVzz/h, for the isotope's tabulated quadrupole moment Q (Stone, IAEA, INDC(NDS)-0833, 2021). A site's number counts its element's sites in the structure's order.", "The gradients are those of the magnetic state, whose order, uneven filling of the orbitals or slight distortion can give a site a gradient or an asymmetry that the structure's symmetry forbids. Where it makes a site's atoms differ, the largest is given. An NQR line leaves out the hyperfine field of that order, which would split it.", "The remaining notes are on the crystal's structure and ground state.", "In our tests on oxides, the gap in r²SCAN with a U missed measured ones by 0.5 eV on average, and was about as often too wide as too narrow.", "r²SCAN+U can choose the wrong magnetic order, or give one to a crystal that really has none."], "caution": "Some of these results are doubtful; see the notes after them.", "values": {"sites": {"Ba": {"Vzz_1e21_V_per_m2": 7.19, "asymmetry": 0.85, "isotope": "137Ba", "quadrupole_coupling_size_MHz": 41.0, "highest_NQR_line_MHz": 22.9}, "Co": {"Vzz_1e21_V_per_m2": -8.19, "asymmetry": 0.95, "isotope": "59Co", "quadrupole_coupling_size_MHz": 83.2, "highest_NQR_line_MHz": 16.1}, "Se": {"Vzz_1e21_V_per_m2": -35.1, "asymmetry": 0.13}, "Cl": {"Vzz_1e21_V_per_m2": 6.01, "asymmetry": 0.66, "Vzz_axis": "towards a neighbouring Co", "isotope": "35Cl", "quadrupole_coupling_size_MHz": 11.9, "highest_NQR_line_MHz": 6.35}, "O1": {"Vzz_1e21_V_per_m2": 14.4, "asymmetry": 0.19, "isotope": "17O", "quadrupole_coupling_size_MHz": 8.93, "highest_NQR_line_MHz": 2.66}, "O2": {"Vzz_1e21_V_per_m2": 13.1, "asymmetry": 0.16, "isotope": "17O", "quadrupole_coupling_size_MHz": 8.1, "highest_NQR_line_MHz": 2.42}}}, "structure": {"cell": {"a": 6.781, "b": 12.687, "c": 5.398}, "sites": [["Ba", "4g", 0.2981, 0.269, 0], ["Co", "2a", 0, 0, 0], ["Se", "4g", 0.2459, 0.5728, 0], ["Cl", "4g", 0.3218, 0.897, 0], ["O", "4g", 0.0881, 0.6745, 0], ["O", "8h", 0.1005, 0.1086, 0.2599]], "relaxed_in": "r²SCAN+U (U = 2.3 eV on Co)", "starting_structure": "a measured one from the Crystallography Open Database"}, "ground_state": {"method": "r²SCAN+U", "program": "dft", "energy_above_hull_meV_per_atom": 0, "magnetic_order": "antiferromagnetic"}, "notes_on_the_results": {"notes": ["By Löwdin's projections, Cl's p orbital along the axis of Vzz holds 1.82 electrons, and the two across it 1.88 each on average. These counts move charge from anions to cations, so they compare only between sites with like neighbours, and to about 0.03 electron. In our tests an imbalance of under 0.2 electron followed the gradient poorly.", "Where the asymmetry is near 1, Vzz's sign and axis say little.", "The remaining notes are on the crystal's structure and ground state.", "The electrons with a U may settle in several states, and this is the lowest that a search found in this cell."]}, "run_times": {"this_property": ["r²SCAN+U single point with electric field gradients (52 atoms, 48 k-points, spin-polarised): 2.9 min on 16 vCPUs (AMD EPYC).", "r²SCAN+U single point (52 atoms, 48 k-points, spin-polarised): 3.6 min on 16 vCPUs (AMD EPYC).", "Together these used 1.8 vCPU-hours."]}}